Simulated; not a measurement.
{"formula": "C13H8BrNOS", "space_group": "P2_1", "property": "spin–orbit splittings at the band edges", "method": {"name": "r²SCAN with spin–orbit coupling", "program": "dft", "known_error": "In our tests on 11 semiconductors with no atom heavier than tellurium, r²SCAN's split-off energies were typically 5% under the measured ones (in Carrier and Wei, arXiv:cond-mat/0403409), while its gaps are usually too narrow, and its spin splittings have had only one test against measurement (Sakano et al., arXiv:1205.3005)."}, "notes": ["The bands, and so the gap, were made self-consistent with spin–orbit coupling, with no atom moved.", "Coordinates of k are in the reciprocal axes of the conventional cell.", "The remaining notes are on the crystal's structure and ground state.", "In a crystal of molecules, the gap in r²SCAN+rVV10 was typically 35 to 45% narrower than by G₀W₀ in our tests."], "values": {"r²SCAN_gap_without_the_coupling_eV": 2.5, "r²SCAN_gap_with_the_coupling_eV": 2.5, "valence_top_at": "zone-boundary point k = (0.5, 0.5, 0)", "conduction_bottom_at": "Γ", "valence_spin_splitting_meV": 0, "conduction_spin_splitting_meV": 0, "conduction_spin_splitting_coefficient_α_eV_Å": "under 0.05"}, "structure": {"cell": {"a": 7.44, "b": 3.908, "c": 19.058, "beta": 94.67}, "sites": [["C", "2a", 0.021, 0.02, 0.0945], ["C", "2a", 0.0473, 0.3678, 0.3557], ["C", "2a", 0.0573, 0.2064, 0.421], ["C", "2a", 0.0781, 0.3665, 0.7713], ["C", "2a", 0.0996, 0.809, 0.2126], ["C", "2a", 0.1472, 0.887, 0.1447], ["C", "2a", 0.1541, 0.5751, 0.8875], ["C", "2a", 0.2056, 0.5, 0.8209], ["C", "2a", 0.2049, 0.4945, 0.3303], ["C", "2a", 0.2216, 0.1629, 0.4606], ["C", "2a", 0.2379, 0.6905, 0.2662], ["C", "2a", 0.3684, 0.4323, 0.3695], ["C", "2a", 0.3814, 0.2648, 0.4335], ["H", "2a", 0.0653, 0.6068, 0.5596], ["H", "2a", 0.0589, 0.0801, 0.0423], ["H", "2a", 0.082, 0.8879, 0.674], ["H", "2a", 0.1179, 0.3249, 0.7187], ["H", "2a", 0.2254, 0.0461, 0.5122], ["H", "2a", 0.2841, 0.8411, 0.1315], ["H", "2a", 0.3422, 0.5455, 0.8075], ["H", "2a", 0.5113, 0.2136, 0.4613], ["O", "2a", 0.3326, 0.3104, 0.6394], ["N", "2a", 0.4063, 0.769, 0.2594], ["S", "2a", 0.4528, 0.064, 0.6803], ["Br", "2a", 0.3296, 0.759, 0.9548]], "relaxed_in": "r²SCAN+rVV10", "starting_structure": "a measured one from the Crystallography Open Database"}, "ground_state": {"method": "r²SCAN+rVV10", "program": "dft", "energy_above_hull_meV_per_atom": 317, "magnetic_order": "none"}, "notes_on_the_results": {"notes": ["Without the coupling, neither edge is a threefold level that lies clear of the other bands, so no split-off energy is given.", "Spins at the valence edge: the band's two branches lie within 1 meV of each other. At the zone-boundary point k = (0.5, 0.5, 0) the level is fourfold, or nearly, so no one linear coefficient describes it.", "Spins at the conduction edge: the band's two branches lie within 1 meV of each other. Near Γ they have no splitting that is linear in k, or one with a coefficient under 0.05 eV Å."]}, "run_times": {"this_property": ["r²SCAN single point, 2 runs (50 atoms): 11 s (18 k-points) and 21 s (80 k-points) on 16 vCPUs (AMD EPYC).", "r²SCAN single point with band energies, 2 runs (50 atoms, 18 k-points): 17 s (bands at 22 k-points) and 28 s (bands at 54 k-points) on 16 vCPUs (AMD EPYC).", "r²SCAN+SOC single point with band energies (50 atoms, 18 k-points, with a search for the band edges over many further k-points): 2.6 min on 16 vCPUs (AMD EPYC).", "Together these used 63 vCPU-minutes."]}}